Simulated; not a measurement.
{"material": "Rh3Bi2S2", "space_group": "C2/m (12)", "method": "Plane-wave PAW DFT in our DFT code, on a perfect, fully ordered crystal, which may really be disordered, or stable only at another pressure or temperature. The main method, r²SCAN, relaxed it at 0 K within its space group, and searched its primitive cell for a lower electronic or magnetic state. Its Fermi surface is in r²SCAN, PBEsol, LAK (the meta-GGA of Lebeda, Aschebrock and Kümmel), HSE06 and r²SCAN with spin–orbit coupling, all from that structure and any moments, with no further search. Spin–orbit coupling is left out unless it's named. The interpolated bands were cut into sheets at a row of energies, for a thermal mean at 295 K, and Chambers's formula was summed over the electrons' semiclassical orbits on them, without magnetic breakdown. Except in any section on phonons, the scattering isn't calculated. Every state is assumed to have either the same mean free path λ or the same relaxation time, whose size then cancels from the weak-field Hall coefficient.", "definitions": "The Hall tensor R is that of E = (R B) × J, and is negative for electrons. Its mean is a third of its trace. The Hall density is 1/|eR|, from that mean, and counts the carriers only for a single round pocket. ρλ is the resistivity times an equal path, and its mean is that of the mean conductivity. The Hall mobility is the size of the mean R over the mean resistivity, so in an anisotropic metal it mixes directions. It's left out where the anisotropy is extreme, or puts it above the mobility for every choice of axes. The ballistic conductance is per area of the named plane. x lies along a, y in the plane of a and b, and z at right angles to both.", "tests": "Our tests, as shares of a Hall tensor's largest component (or of 0.5e-10 m³/C, if that is more), for assumed scattering: in the main method, finer meshes and sheets moved about 4,000 metals' tensors at 0 K by a median 0.3%, about one in 100 by over 10%, and the worst by 56%. Our own sum over the triangles stands in for the orbits where the usual sheets failed, where ρλ differs over tenfold between directions, or where the tensors at 0 and 295 K lie very far apart. In PBEsol, VASP with BoltzTraP2 repeated 131 cells of up to 8 atoms within a median 2.5% for equal paths and 5% for equal times, though a tenth were over about 20% off, and the worst 73%. The finer settings moved the mean transverse magnetoresistance at 100 T nm by a median 0.3% of itself and up to 20%, where it's over 0.001%. HSE06's k-mesh is twice as coarse as the others', and neither it nor the phonons' meshes were tested.", "lab_check": "Our Hall coefficients missed their lab check, which was fixed beforehand for equal paths. In 15 nonmagnetic compounds at room temperature, two of them silicides and none an aluminide, the main method's differed from the measured ones by a median 59%, with one sign wrong, and 5 of 14 elements' signs were wrong too. For equal times the compounds' differed by 57%, with no sign wrong. With the phonons' own scattering they differed by 39%, with no sign wrong, in the 14 that gave a value. Most of the measurements are of films or were read off figures, and three doubtful ones were left out. Other studies of three of our worst misses, which we looked for only afterwards, differ from those used by up to tenfold and lie nearer to ours, so these figures may overstate our errors up to twofold.", "series": ["Crystals in C2/m with 2+2 Bi, 4 S and 2+2+2 X in the primitive cell: Hall coefficients"], "doubts": ["Some of these results are doubtful; see the notes after them."], "with_the_phonons'_scattering": "Its phonons weren't calculated, so its stability is unchecked too.", "Hall_coefficient_at_295_K_for_assumed_scattering_1e-10_m3_C": {"r²SCAN": {"equal_mean_free_paths": {"xx": -8.43, "xz": 0.64, "yy": -1.07, "zx": 0.105, "zz": 0.41, "mean": -3.03}, "equal_relaxation_times": {"xx": -1.38, "xz": 1.54, "yy": 2.2, "zx": 0.676, "zz": -4.69, "mean": -1.29}}, "PBEsol": {"equal_mean_free_paths": {"xx": -9.19, "xz": 0.267, "yy": -1.62, "zx": -0.011, "zz": 0.462, "mean": -3.45}, "equal_relaxation_times": {"xx": -1.71, "xz": 1.48, "yy": 1.32, "zx": 0.631, "zz": -4.56, "mean": -1.65}}, "LAK": {"equal_mean_free_paths": {"xx": -7.88, "xz": 0.736, "yy": -1.8, "zx": 0.167, "zz": 0.023, "mean": -3.22}, "equal_relaxation_times": {"xx": -1.63, "xz": 1.19, "yy": 2.1, "zx": 0.504, "zz": -4.71, "mean": -1.41}}, "HSE06": {"equal_mean_free_paths": {"xx": -5.03, "xz": 2.19, "yy": 3.23, "zx": 0.921, "zz": -0.719, "mean": -0.838}, "equal_relaxation_times": {"xx": 0.358, "xz": 0.643, "yy": 8.81, "zx": 0.531, "zz": -3.62, "mean": 1.85}}, "r²SCAN with spin–orbit coupling": {"equal_mean_free_paths": {"xx": -1.43, "xz": -0.874, "yy": 9.53, "zx": -0.703, "zz": 1.22, "mean": 3.1}, "equal_relaxation_times": {"xx": 0.587, "xz": -2.9, "yy": 8.18, "zx": -0.705, "zz": -12.1, "mean": -1.12}}}, "its_mean_for_equal_paths": {"sign": "The methods disagree on its sign.", "range_across_methods_1e-10_m3_C": 6.55, "as_percent_of_their_mean_size": 240.0, "equal_times_give_the_opposite_sign_in": ["HSE06", "r²SCAN with spin–orbit coupling"]}, "from_that_mean": {"r²SCAN": {"sign": "as of electrons", "Hall_density_1e22_per_cm3": 2.06, "Hall_density_per_atom": 0.414, "Hall_mobility_for_each_nm_of_path_cm2_V_s": 0.886}, "PBEsol": {"sign": "as of electrons", "Hall_density_1e22_per_cm3": 1.81, "Hall_density_per_atom": 0.363, "Hall_mobility_for_each_nm_of_path_cm2_V_s": 1.03}, "LAK": {"sign": "as of electrons", "Hall_density_1e22_per_cm3": 1.94, "Hall_density_per_atom": 0.389, "Hall_mobility_for_each_nm_of_path_cm2_V_s": 0.914}}, "by_band_in_r²SCAN_for_equal_paths": {"about": "The bands near the Fermi level, upwards in energy, but for those with next to no part. Two that a screw axis sticks together on a face of the zone count as one.", "bands": [{"percent_of_the_conductivity": 0.0, "part_of_the_mean_Hall_coefficient_1e-10_m3_C": 0.092}, {"percent_of_the_conductivity": 50.3, "part_of_the_mean_Hall_coefficient_1e-10_m3_C": 5.34}, {"percent_of_the_conductivity": 42.5, "part_of_the_mean_Hall_coefficient_1e-10_m3_C": -5.43}, {"percent_of_the_conductivity": 7.2, "part_of_the_mean_Hall_coefficient_1e-10_m3_C": -3.03}]}, "magnetoresistance": {"about": "The rise of the resistivity in a field, in % and to no finer than 0.001, for equal paths. It depends only on the field times the path. A mean is over fields and currents along x, y and z. These values have no lab check.", "transverse_mean": {"r²SCAN": {"100 T nm": 1.2, "1000 T nm": 43.0}, "PBEsol": {"100 T nm": 1.2, "1000 T nm": 43.0}, "LAK": {"100 T nm": 1.3, "1000 T nm": 44.0}, "HSE06": {"100 T nm": 1.3, "1000 T nm": 44.0}, "r²SCAN with spin–orbit coupling": {"100 T nm": 1.4, "1000 T nm": 55.0}}, "longitudinal_mean": {"r²SCAN": {"100 T nm": 0.44, "1000 T nm": 12.0}, "PBEsol": {"100 T nm": 0.46, "1000 T nm": 13.0}, "LAK": {"100 T nm": 0.48, "1000 T nm": 12.0}, "HSE06": {"100 T nm": 0.6, "1000 T nm": 14.0}, "r²SCAN with spin–orbit coupling": {"100 T nm": 0.56, "1000 T nm": 14.0}}, "in_r²SCAN_at_100_T_nm": {"field along x": {"current along x": 0.15, "current along y": 0.6, "current along z": 1.6}, "field along y": {"current along x": 0.54, "current along y": 0.38, "current along z": 2.3}, "field along z": {"current along x": 0.82, "current along y": 1.4, "current along z": 0.79}}}, "Fermi_surface": {"r²SCAN": {"rho_lambda_1e-16_ohm_m2": {"xx": 24.4, "xz": -1.08, "yy": 33.3, "zx": -1.08, "zz": 60.3, "mean": 34.2}, "mean_speed_1e5_m_s": 4.27, "ballistic_conductance_1e15_S_m2": {"(001)": 0.159, "(100)": 0.22, "(010)": 0.211, "(110)": 0.23, "(101)": 0.175, "(011)": 0.18, "(111)": 0.185}}, "PBEsol": {"rho_lambda_1e-16_ohm_m2": {"xx": 23.6, "xz": -0.746, "yy": 32.3, "zx": -0.746, "zz": 61.1, "mean": 33.4}, "mean_speed_1e5_m_s": 4.12, "ballistic_conductance_1e15_S_m2": {"(001)": 0.16, "(100)": 0.224, "(010)": 0.217, "(110)": 0.235, "(101)": 0.177, "(011)": 0.182, "(111)": 0.187}}, "LAK": {"rho_lambda_1e-16_ohm_m2": {"xx": 25.2, "xz": -1.05, "yy": 34.1, "zx": -1.05, "zz": 62.3, "mean": 35.2}, "mean_speed_1e5_m_s": 4.21, "ballistic_conductance_1e15_S_m2": {"(001)": 0.153, "(100)": 0.214, "(010)": 0.205, "(110)": 0.224, "(101)": 0.169, "(011)": 0.176, "(111)": 0.179}}, "HSE06": {"rho_lambda_1e-16_ohm_m2": {"xx": 28.8, "xz": -2.77, "yy": 35.6, "zx": -2.77, "zz": 55.6, "mean": 37.0}, "mean_speed_1e5_m_s": 5.16, "ballistic_conductance_1e15_S_m2": {"(001)": 0.16, "(100)": 0.207, "(010)": 0.195, "(110)": 0.216, "(101)": 0.174, "(011)": 0.178, "(111)": 0.182}}, "r²SCAN with spin–orbit coupling": {"rho_lambda_1e-16_ohm_m2": {"xx": 31.3, "xz": -2.79, "yy": 36.1, "zx": -2.79, "zz": 48.8, "mean": 37.3}, "mean_speed_1e5_m_s": 3.09, "ballistic_conductance_1e15_S_m2": {"(001)": 0.172, "(100)": 0.204, "(010)": 0.196, "(110)": 0.212, "(101)": 0.184, "(011)": 0.182, "(111)": 0.188}}}, "at_0_K": {"Hall_coefficient_1e-10_m3_C": {"r²SCAN": {"equal_mean_free_paths": {"xx": -9.77, "xz": 0.222, "yy": -0.695, "zx": -0.078, "zz": 0.873, "mean": -3.2}, "equal_relaxation_times": {"xx": -1.55, "xz": 1.6, "yy": 2.24, "zx": 0.699, "zz": -4.74, "mean": -1.35}}}, "largest_change_of_a_component_with_finer_meshes_and_sheets_in_r²SCAN": {"equal_mean_free_paths": {"1e-10_m3_C": 0.019, "percent_of_the_largest_component": 0.2}, "equal_relaxation_times": {"1e-10_m3_C": 0.016, "percent_of_the_largest_component": 0.3}}}, "copper_calculated_likewise": {"Hall_coefficient_at_295_K_1e-10_m3_C": {"with_the_phonons'_scattering": {"r²SCAN": -0.399, "PBEsol": -0.389, "RPBE": -0.477}, "equal_mean_free_paths": {"r²SCAN": -0.357, "PBEsol": -0.358, "LAK": -0.35, "HSE06": -0.375}, "equal_relaxation_times": {"r²SCAN": -0.452, "PBEsol": -0.453, "LAK": -0.444, "HSE06": -0.472}}, "transverse_magnetoresistance_at_100_T_nm_percent": {"r²SCAN": 0.027, "PBEsol": 0.027, "LAK": 0.027, "HSE06": 0.028}}, "structure_in_r²SCAN": {"conventional_cell": {"lengths_A": [11.359, 8.4357, 7.9888], "angles_deg": [90.0, 132.72, 90.0]}, "primitive_vectors_A": [[5.6795, -4.2178, 0.0], [5.6795, 4.2178, 0.0], [-5.4199, 0.0, 5.8691]], "fractional_sites": [["Rh", 0.0, 0.5, 0.0], ["Rh", 0.5, 0.0, 0.0], ["Rh", 0.7729, 0.2271, 0.0], ["Rh", 0.2271, 0.7729, 0.0], ["Rh", 0.2338, 0.2338, 0.7471], ["Rh", 0.7662, 0.7662, 0.2529], ["Bi", 0.0038, 0.0038, 0.2521], ["Bi", 0.9962, 0.9962, 0.7479], ["Bi", 0.4873, 0.4873, 0.2236], ["Bi", 0.5127, 0.5127, 0.7764], ["S", 0.9571, 0.4954, 0.692], ["S", 0.5046, 0.0429, 0.308], ["S", 0.0429, 0.5046, 0.308], ["S", 0.4954, 0.9571, 0.692]]}, "notes_on_the_results": {"doubts": ["In HSE06 the program warned of a possible lower state, with a gap or unpaired spins, though true metals can get that warning too. None was searched for.", "For a field along at least one axis, the Hall coefficient's sign depends on the scattering.", "In r²SCAN its bands' parts of the mean Hall coefficient for equal paths nearly cancel, so unequal scattering could change even its sign.", "In r²SCAN its ρλ differs 2.5-fold between directions, so a polycrystal's Hall coefficient can lie far from this mean."]}, "run_times": ["r²SCAN relaxation of the crystal, with a search for lower electronic states, in our DFT code (14 atoms): 1,358 s on 32 vCPUs (Intel Xeon).", "r²SCAN Fermi sheets at 295 K, with their orbits in a magnetic field, in our DFT code (14 atoms): 177 s on 16 vCPUs (AMD EPYC).", "r²SCAN Fermi sheets at 0 K, with their orbits in a magnetic field, in our DFT code, 2 runs (14 atoms): 54 to 137 s each on 16 vCPUs (AMD EPYC).", "PBEsol Fermi sheets at 295 K, with their orbits in a magnetic field, in our DFT code (14 atoms): 137 s on 16 vCPUs (AMD EPYC).", "LAK Fermi sheets at 295 K, with their orbits in a magnetic field, in our DFT code (14 atoms): 206 s on 16 vCPUs (AMD EPYC).", "HSE06 Fermi sheets at 295 K, with their orbits in a magnetic field, in our DFT code (14 atoms): 546 s on 16 vCPUs (Intel Xeon).", "r²SCAN with spin–orbit coupling Fermi sheets at 295 K, with their orbits in a magnetic field, in our DFT code (14 atoms): 319 s on 16 vCPUs (AMD EPYC)."]}